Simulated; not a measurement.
{"formula": "La2Cu2O5", "space_group": "P-1", "property": "effective masses", "method": {"name": "r²SCAN without spin–orbit coupling or phonons, as the bare bands' conductivity masses, averaged over each edge's carriers at 300 K", "program": "The DFT code and BoltzTraP2 26.3.1"}, "notes": ["A carrier's mass is the harmonic mean over directions.", "The distance to the next band is the least at one k-point, among the states within 0.1 eV of the edge.", "The moments are held in their order, which a real crystal may have lost at 300 K. Another order, even of nearly the same energy, can halve or double a heavy mass.", "The remaining notes are on the crystal's structure and ground state.", "r²SCAN can choose the wrong magnetic order, or give one to a crystal that really has none."], "caution": "Some of these results are doubtful; see the notes after them.", "values": {"electron_mass_mₑ": 5.6, "electron_masses_by_direction_mₑ": {"at 4° from a": 2.4, "at 5° from the normal to the ac plane": 16, "at 6° from c": 18}, "electron_density_of_states_mass_mₑ": 8.3, "effective_density_of_conduction_states_at_300_K_per_cm3": 6e+20, "distance_to_the_next_conduction_band_of_its_spin_eV": 0.0, "hole_mass_mₑ": 3.8, "hole_masses_by_direction_mₑ": {"at 23° from a": 2.0, "at 8° from [1−10]": 4.0, "at 3° from the normal to the ab plane": 22}, "hole_density_of_states_mass_mₑ": 5.2, "effective_density_of_valence_states_at_300_K_per_cm3": 3e+20, "distance_to_the_next_valence_band_of_its_spin_eV": 0.03}, "structure": {"cell": {"a": 3.752, "b": 7.188, "c": 13.82, "alpha": 76.07, "beta": 83.03, "gamma": 74.9}, "sites": [["La", "2i", 0.2623, 0.3074, 0.2296], ["La", "2i", 0.3744, 0.2742, 0.9633], ["La", "2i", 0.4551, 0.7529, 0.3045], ["Cu", "2i", 0.0386, 0.6309, 0.5576], ["Cu", "2i", 0.0734, 0.986, 0.8613], ["Cu", "2i", 0.232, 0.9732, 0.5784], ["O", "1a", 0, 0, 0], ["O", "2i", 0.0715, 0.3449, 0.576], ["O", "2i", 0.1155, 0.6569, 0.1758], ["O", "2i", 0.1544, 0.9765, 0.7197], ["O", "2i", 0.2206, 0.6251, 0.9169], ["O", "2i", 0.2362, 0.0805, 0.4299], ["O", "2i", 0.3143, 0.5944, 0.6725], ["O", "2i", 0.4266, 0.0155, 0.1383]], "relaxed_in": "r²SCAN", "starting_structure": "a calculated one from the Alexandria database"}, "ground_state": {"method": "r²SCAN", "program": "dft", "energy_above_hull_meV_per_atom": 32, "magnetic_order": "antiferromagnetic"}, "notes_on_the_results": {"notes": ["The gap of these bands, 0.73 eV, is well under HSE06's, 2.59, but HSE06 can overstate the gaps of such compounds, so either may be the nearer.", "The magnetic cell is twice as large as the crystal's primitive cell. That folds the bands, so the next band can be the same one, brought from another wavevector.", "The remaining notes are on the crystal's structure and ground state.", "Another structure of this formula, a measured one (COD 2005541) in space group Pbam, lies 17 meV per atom below the crystal.", "Without a U, the gap in r²SCAN of a compound with moments on an open d shell can be several times too narrow."], "on_the_method": {"known_error": "We have no test on magnets or on bands as narrow as its electrons' and holes', whose masses depend strongly on the functional, and whose real carriers often hop as small polarons."}}, "run_times": {"this_property": ["r²SCAN single point with band energies, 11 runs (54 atoms, 64 k-points, spin-polarised): from 91 s (bands at 2 k-points) to 6.0 min (bands at 160 k-points) on 16 vCPUs (AMD EPYC), summing to 46 min.", "BoltzTraP2, band interpolation and Boltzmann transport (54 atoms, 16 bands, 678 irreducible k-points): 38 s on 4 vCPUs (AMD EPYC).", "Together these used 12 vCPU-hours."]}}